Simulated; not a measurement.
{"material": "BaTiO₃/SrHfO₃ on BaTiO₃(001)", "family": "junctions of perovskite oxides", "design": {"substrate": "BaTiO3", "face": "001", "first": "BaTiO3", "second": "SrHfO3"}, "junction": "BaTiO₃/SrHfO₃ on BaTiO₃(001)", "structure": "perovskite", "substrate": "BaTiO₃", "face": "(001)", "method": {"program": "dft", "version": "0.2.0 for most permittivities and relaxations of superlattices", "settings": "PAW at 520 eV. Each layer is relaxed in r²SCAN as a strained bulk crystal. Its band edges are those of a dielectric-dependent hybrid, which is PBE0 with its share of exact exchange set once to the inverse of the layer's electronic permittivity in r²SCAN. r²SCAN adds the shifts from a finer k-mesh and from spin–orbit coupling. The potentials at the atoms of an r²SCAN superlattice line up the two layers, whose middles are held while the interfaces relax, and the barriers are the mean of its two interfaces'."}, "check_against_measurements": {"summary": "The barrier for holes was compared with five measured junctions (Schafranek et al., 2011; Treske et al., 2015; Baniecki et al., 2017; Kim et al., 2019; Hoffmann et al., 2026), which are too few for a verdict. Two of the five are photoemission values that their authors think 0.3 and 0.4 eV too small, and two more junctions were left out since laboratories disagree. Its mean error was 0.58 eV in a value, more than the measured values' mean size of 0.34 eV, and 0.43 eV in a change between two junctions, which beats predicting no change (0.73 eV) only through one of the five. Two barriers calculated as 1.1 eV were measured as 0.16 and 0.30 eV, and one calculated as −0.54 eV as 0.15 eV. HSE06, which hadn't been chosen beforehand, did better on the same five, with 0.37 eV in a value and 0.16 eV in a change. The barrier for electrons did worse than predicting no change, with a mean error of 1.2 eV on six junctions, whose values were derived from valence offsets and gaps, or from tunnelling fits that their authors call underestimates (Kim et al., 2017 and 2019; Cho et al., 2021). Alloys and the gaps are unchecked.", "properties": {"barrier for holes": {"bar": "missed, with too few cases, an error in a change of 0.43 eV, against a bar of 0.35 and 0.73 for predicting no change, and an error in a value of 0.58 eV, against a bar of 0.17", "least_change_taken_as_resolved": "0.75 eV"}}, "failed": {"barrier for electrons": "an error in a change of 0.83 eV, against a bar of 0.13 and 0.27 for predicting no change"}}, "warnings": "An alloy is one small ordered cell, the interfaces are undoped, and the atoms don't vibrate. Whether a layer could be grown, or would relax its strain, separate or take another structure, is untested. Each bulk layer keeps a centre of inversion, so a ferroelectric is calculated unpolarised. The superlattice's free planes can polarise. In five junctions with a titanate, barring their moves in the plane changed the r²SCAN line-up by up to 0.05 eV. Relaxed in the DFT code's r²SCAN, eleven alloys' lattice constants lay from 0.1% below to 0.8% above the interpolated ones, so an alloy's strains can be out by that much. Two B cations in equal amounts are in rock-salt order, whose gap may be far from a random alloy's. The layers share an AO plane at one interface and a BO₂ plane at the other, and the barriers are the mean of the two. Those planes leave no charge even where the cations' valences differ, so any electron gas is left out.", "definitions": "The barrier for electrons is the second layer's conduction edge less the first's, and that for holes is the first's valence edge less the second's. Of the four methods, the last is the result, and the only one that the check against measurements speaks of. The substrate only sets the lattice in the plane. Strain is positive under tension, against a lattice that in an alloy is interpolated linearly between calculated ones.", "barriers_from_the_first_layer_into_the_second_eV": {"r²SCAN": {"electrons": 2.181, "holes": 0.333}, "HSE06": {"electrons": 2.161, "holes": 0.382}, "dielectric-dependent hybrid": {"electrons": 2.422, "holes": 0.831}, "that hybrid with spin–orbit coupling": {"electrons": 2.347, "holes": 0.782}}, "calculated_alignment": "straddling (type I)", "layers": [{"material": "BaTiO₃", "is_an_ordered_model_of_an_alloy": false, "strains_along_the_cell_vectors_in_the_plane_percent": [0.0, 0.0], "principal_strains_in_the_plane_percent": [0.0, 0.0], "strain_along_the_growth_percent": -0.01, "mean_bonds_A": {"Ti–O": 1.997}, "mean_B_O_B_angles_degrees": {"in the plane": 180.0, "across the plane": 180.0}, "electronic_permittivity_r2scan": 6.04, "share_of_exact_exchange": 0.165, "orbitals_of_the_edges_r2scan": {"valence": {"O 2p": 1.0}, "conduction": {"Ti 3d": 1.0}}, "gap_eV": {"r²SCAN": 2.173, "HSE06": 3.222, "dielectric-dependent hybrid": 3.203, "that hybrid with spin–orbit coupling": 3.187}, "structure_before_relaxing_A": {"symbols": ["O", "O", "O", "O", "O", "O", "O", "O", "O", "O", "O", "O", "Ti", "Ti", "Ti", "Ti", "Ba", "Ba", "Ba", "Ba"], "cell": [[5.649, 0.0, 0.0], [0.0, 5.649, 0.0], [0.0, 0.0, 7.988]], "positions": [[1.271025, 1.553475, -0.199722], [4.095525, 1.271025, 0.199722], [1.553475, 4.377975, -0.199722], [4.377975, 4.095525, 0.199722], [0.282418, 0.0, 1.997], [2.542082, 2.8245, 1.997], [1.271025, 1.553475, 4.193722], [4.095525, 1.271025, 3.794278], [1.553475, 4.377975, 4.193722], [4.377975, 4.095525, 3.794278], [-0.282418, 0.0, 5.991], [3.106918, 2.8245, 5.991], [0.0, 0.0, 0.0], [2.8245, 2.8245, 0.0], [0.0, 0.0, 3.994], [2.8245, 2.8245, 3.994], [2.8245, 0.0, 1.997], [0.0, 2.8245, 1.997], [2.8245, 0.0, 5.991], [0.0, 2.8245, 5.991]]}, "structure_after_relaxing_A": {"symbols": ["O", "O", "O", "O", "O", "O", "O", "O", "O", "O", "O", "O", "Ti", "Ti", "Ti", "Ti", "Ba", "Ba", "Ba", "Ba"], "cell": [[5.649, 0.0, 0.0], [0.0, 5.649, 0.0], [0.0, 0.0, 7.987592]], "positions": [[1.412402, 1.412211, 7.987475], [4.236902, 1.412289, 0.000116], [1.412098, 4.236711, 7.987475], [4.236598, 4.236789, 0.000116], [0.000198, -4.3e-05, 1.996898], [2.824302, 2.824457, 1.996898], [1.412402, 1.412211, 3.993912], [4.236902, 1.412289, 3.99368], [1.412098, 4.236711, 3.993912], [4.236598, 4.236789, 3.99368], [5.648802, 4.3e-05, 5.990694], [2.824698, 2.824543, 5.990694], [0.0, 0.0, -0.0], [2.8245, 2.8245, -0.0], [-0.0, 0.0, 3.993796], [2.8245, 2.8245, 3.993796], [2.824537, -9e-06, 1.996898], [-3.7e-05, 2.824491, 1.996898], [2.824463, 9e-06, 5.990694], [3.7e-05, 2.824509, 5.990694]]}}, {"material": "SrHfO₃", "is_an_ordered_model_of_an_alloy": false, "strains_along_the_cell_vectors_in_the_plane_percent": [-2.27, -2.27], "principal_strains_in_the_plane_percent": [-2.27, -2.27], "strain_along_the_growth_percent": 2.33, "mean_bonds_A": {"Hf–O": 2.066}, "mean_B_O_B_angles_degrees": {"in the plane": 153.1, "across the plane": 176.3}, "electronic_permittivity_r2scan": 4.1, "share_of_exact_exchange": 0.244, "orbitals_of_the_edges_r2scan": {"valence": {"O 2p": 0.98, "Hf 5p": 0.008, "Hf 4f": 0.01}, "conduction": {"O 2p": 0.033, "Hf 5d": 0.962}}, "gap_eV": {"r²SCAN": 4.687, "HSE06": 5.766, "dielectric-dependent hybrid": 6.456, "that hybrid with spin–orbit coupling": 6.316}, "structure_before_relaxing_A": {"symbols": ["O", "O", "O", "O", "O", "O", "O", "O", "O", "O", "O", "O", "Hf", "Hf", "Hf", "Hf", "Sr", "Sr", "Sr", "Sr"], "cell": [[5.649, 0.0, 0.0], [0.0, 5.649, 0.0], [0.0, 0.0, 8.287211]], "positions": [[1.271025, 1.553475, -0.207184], [4.095525, 1.271025, 0.207184], [1.553475, 4.377975, -0.207184], [4.377975, 4.095525, 0.207184], [0.282445, 0.0, 2.071803], [2.542055, 2.8245, 2.071803], [1.553475, 1.271025, 4.35079], [4.377975, 1.553475, 3.936421], [1.271025, 4.095525, 4.35079], [4.095525, 4.377975, 3.936421], [-0.282445, 0.0, 6.215408], [3.106945, 2.8245, 6.215408], [0.0, 0.0, 0.0], [2.8245, 2.8245, 0.0], [0.0, 0.0, 4.143605], [2.8245, 2.8245, 4.143605], [2.8245, 0.0, 2.071803], [0.0, 2.8245, 2.071803], [2.8245, 0.0, 6.215408], [0.0, 2.8245, 6.215408]]}, "structure_after_relaxing_A": {"symbols": ["O", "O", "O", "O", "O", "O", "O", "O", "O", "O", "O", "O", "Hf", "Hf", "Hf", "Hf", "Sr", "Sr", "Sr", "Sr"], "cell": [[5.649, 0.0, 0.0], [0.0, 5.649, 0.0], [0.0, -0.010641, 8.364321]], "positions": [[1.075667, 1.738186, 8.322813], [3.900167, 1.075673, 0.041508], [1.748833, 4.562686, 8.322813], [4.573333, 3.900173, 0.041508], [0.067041, -0.00266, 2.09108], [2.757459, 2.82184, 2.09108], [1.748833, 1.070353, 4.223669], [4.573333, 1.743507, 4.140652], [1.075667, 3.894853, 4.223669], [3.900167, 4.568007, 4.140652], [5.581959, -0.00798, 6.273241], [2.891541, 2.81652, 6.273241], [0.0, -0.0, 0.0], [2.8245, 2.8245, 0.0], [-0.0, -0.00532, 4.182161], [2.8245, 2.81918, 4.182161], [2.809438, -0.00266, 2.09108], [0.015062, 2.82184, 2.09108], [2.839562, -0.00798, 6.273241], [-0.015062, 2.81652, 6.273241]]}}], "superlattice": {"thicknesses_A": {"BaTiO₃": 22.0, "SrHfO₃": 27.2}, "atoms_held": [1, 3, 6, 8, 11, 14, 17, 20, 23, 26, 29, 31, 34, 36, 39, 42, 45, 48, 51, 53, 56, 59, 63, 66, 70, 73, 76, 79, 82, 85, 89, 92, 95, 98, 102, 105, 108, 111, 115, 118], "structure_before_relaxing_A": {"symbols": ["O", "O", "O", "O", "O", "O", "O", "O", "O", "O", "O", "O", "O", "O", "O", "O", "O", "O", "O", "O", "O", "O", "O", "O", "O", "O", "O", "O", "O", "O", "O", "O", "O", "Ti", "Ti", "Ti", "Ti", "Ti", "Ti", "Ti", "Ti", "Ti", "Ti", "Ti", "Ba", "Ba", "Ba", "Ba", "Ba", "Ba", "Ba", "Ba", "Ba", "Ba", "Ba", "O", "O", "O", "O", "O", "O", "O", "O", "O", "O", "O", "O", "O", "O", "O", "O", "O", "O", "O", "O", "O", "O", "O", "O", "O", "O", "O", "O", "O", "O", "O", "O", "O", "O", "O", "O", "O", "O", "O", "Hf", "Hf", "Hf", "Hf", "Hf", "Hf", "Hf", "Hf", "Hf", "Hf", "Hf", "Hf", "Hf", "Sr", "Sr", "Sr", "Sr", "Sr", "Sr", "Sr", "Sr", "Sr", "Sr", "Sr", "Sr", "Sr"], "cell": [[5.649, 0.0, 0.0], [0.0, 5.649, 0.0], [0.0, -0.034583, 49.149921]], "positions": [[1.412402, 1.377628, 49.149804], [1.412402, 1.412211, 7.987475], [1.412402, 1.412211, 15.975067], [4.236902, 1.412289, 7.987708], [4.236902, 1.412289, 15.9753], [1.412098, 4.202128, 49.149804], [1.412098, 4.236711, 7.987475], [1.412098, 4.236711, 15.975067], [4.236598, 4.236789, 7.987708], [4.236598, 4.236789, 15.9753], [0.000198, -4.3e-05, 1.996898], [0.000198, -4.3e-05, 9.98449], [0.000198, -4.3e-05, 17.972082], [2.824302, 2.824457, 1.996898], [2.824302, 2.824457, 9.98449], [2.824302, 2.824457, 17.972082], [1.412402, 1.412211, 3.993912], [1.412402, 1.412211, 11.981504], [1.412402, 1.412211, 19.969096], [4.236902, 1.412289, 3.99368], [4.236902, 1.412289, 11.981272], [4.236902, 1.412289, 19.968864], [1.412098, 4.236711, 3.993912], [1.412098, 4.236711, 11.981504], [1.412098, 4.236711, 19.969096], [4.236598, 4.236789, 3.99368], [4.236598, 4.236789, 11.981272], [4.236598, 4.236789, 19.968864], [5.648802, 4.3e-05, 5.990694], [5.648802, 4.3e-05, 13.978286], [2.824698, 2.824543, 5.990694], [2.824698, 2.824543, 13.978286], [2.824698, 2.824543, 21.965878], [-0.0, -0.0, 0.0], [-0.0, -0.0, 7.987592], [-0.0, -0.0, 15.975184], [2.8245, 2.8245, 7.987592], [2.8245, 2.8245, 15.975184], [-0.0, -0.0, 3.993796], [-0.0, -0.0, 11.981388], [-0.0, -0.0, 19.96898], [2.8245, 2.8245, 3.993796], [2.8245, 2.8245, 11.981388], [2.8245, 2.8245, 19.96898], [2.824537, -9e-06, 1.996898], [2.824537, -9e-06, 9.98449], [2.824537, -9e-06, 17.972082], [5.648963, 2.824491, 1.996898], [5.648963, 2.824491, 9.98449], [5.648963, 2.824491, 17.972082], [2.824463, 9e-06, 5.990694], [2.824463, 9e-06, 13.978286], [3.7e-05, 2.824509, 5.990694], [3.7e-05, 2.824509, 13.978286], [3.7e-05, 2.824509, 21.965878], [1.075667, 1.746166, 24.01545], [1.075667, 1.735525, 32.379771], [1.075667, 1.724884, 40.744092], [3.900167, 1.073012, 24.098466], [3.900167, 1.062371, 32.462787], [3.900167, 1.05173, 40.827108], [3.900167, 1.075673, 0.041508], [1.748833, 4.570666, 24.01545], [1.748833, 4.560025, 32.379771], [1.748833, 4.549384, 40.744092], [4.573333, 3.897512, 24.098466], [4.573333, 3.886871, 32.462787], [4.573333, 3.87623, 40.827108], [4.573333, 3.900173, 0.041508], [0.067041, -0.005321, 26.148038], [0.067041, -0.015962, 34.512359], [0.067041, -0.026603, 42.87668], [2.757459, 2.819179, 26.148038], [2.757459, 2.808538, 34.512359], [2.757459, 2.797897, 42.87668], [1.748833, 1.067692, 28.280627], [1.748833, 1.057051, 36.644948], [1.748833, 1.04641, 45.009269], [4.573333, 1.740846, 28.19761], [4.573333, 1.730205, 36.561931], [4.573333, 1.719564, 44.926252], [1.075667, 3.892192, 28.280627], [1.075667, 3.881551, 36.644948], [1.075667, 3.87091, 45.009269], [3.900167, 4.565346, 28.19761], [3.900167, 4.554705, 36.561931], [3.900167, 4.544064, 44.926252], [5.581959, 0.0, 21.965878], [5.581959, -0.010641, 30.330199], [5.581959, -0.021282, 38.69452], [5.581959, -0.031923, 47.058841], [2.891541, 2.813859, 30.330199], [2.891541, 2.803218, 38.69452], [2.891541, 2.792577, 47.058841], [-0.0, -0.002661, 24.056958], [-0.0, -0.013302, 32.421279], [-0.0, -0.023943, 40.7856], [2.8245, 2.821839, 24.056958], [2.8245, 2.811198, 32.421279], [2.8245, 2.800557, 40.7856], [2.8245, 2.8245, -0.0], [-0.0, -0.007981, 28.239119], [-0.0, -0.018622, 36.60344], [-0.0, -0.029263, 44.967761], [2.8245, 2.816519, 28.239119], [2.8245, 2.805878, 36.60344], [2.8245, 2.795237, 44.967761], [2.809438, -0.005321, 26.148038], [2.809438, -0.015962, 34.512359], [2.809438, -0.026603, 42.87668], [0.015062, 2.819179, 26.148038], [0.015062, 2.808538, 34.512359], [0.015062, 2.797897, 42.87668], [2.839562, 0.0, 21.965878], [2.839562, -0.010641, 30.330199], [2.839562, -0.021282, 38.69452], [2.839562, -0.031923, 47.058841], [5.633938, 2.813859, 30.330199], [5.633938, 2.803218, 38.69452], [5.633938, 2.792577, 47.058841]]}, "structure_after_relaxing_A": {"symbols": ["O", "O", "O", "O", "O", "O", "O", "O", "O", "O", "O", "O", "O", "O", "O", "O", "O", "O", "O", "O", "O", "O", "O", "O", "O", "O", "O", "O", "O", "O", "O", "O", "O", "Ti", "Ti", "Ti", "Ti", "Ti", "Ti", "Ti", "Ti", "Ti", "Ti", "Ti", "Ba", "Ba", "Ba", "Ba", "Ba", "Ba", "Ba", "Ba", "Ba", "Ba", "Ba", "O", "O", "O", "O", "O", "O", "O", "O", "O", "O", "O", "O", "O", "O", "O", "O", "O", "O", "O", "O", "O", "O", "O", "O", "O", "O", "O", "O", "O", "O", "O", "O", "O", "O", "O", "O", "O", "O", "O", "Hf", "Hf", "Hf", "Hf", "Hf", "Hf", "Hf", "Hf", "Hf", "Hf", "Hf", "Hf", "Hf", "Sr", "Sr", "Sr", "Sr", "Sr", "Sr", "Sr", "Sr", "Sr", "Sr", "Sr", "Sr", "Sr"], "cell": [[5.649, 0.0, 0.0], [0.0, 5.649, 0.0], [0.0, -0.034583, 49.149921]], "positions": [[1.31098, 1.398202, 49.008311], [1.412402, 1.412211, 7.987475], [1.428642, 1.470109, 15.983931], [4.236902, 1.412289, 7.987708], [4.217106, 1.469441, 15.985525], [1.430463, 4.305907, 49.008911], [1.412098, 4.236711, 7.987475], [1.39332, 4.293434, 15.981719], [4.236598, 4.236789, 7.987708], [4.255866, 4.291792, 15.98398], [0.00848, -0.012649, 1.993023], [0.000198, -4.3e-05, 9.98449], [0.001926, -0.000376, 17.979171], [2.816248, 2.806521, 2.017381], [2.824302, 2.824457, 9.98449], [2.819941, 2.830279, 17.980447], [1.396905, 1.358346, 3.988109], [1.412402, 1.412211, 11.981504], [1.414711, 1.339974, 20.003198], [4.259255, 1.364192, 3.982723], [4.236902, 1.412289, 11.981272], [4.255549, 1.367135, 19.984265], [1.430158, 4.180253, 3.989591], [1.412098, 4.236711, 11.981504], [1.430149, 4.191289, 20.007304], [4.211808, 4.186208, 3.984096], [4.236598, 4.236789, 11.981272], [4.193555, 4.213637, 19.998544], [5.648089, -0.013295, 6.002926], [5.648802, 4.3e-05, 13.978286], [2.825428, 2.810291, 5.993643], [2.824698, 2.824543, 13.978286], [2.836845, 2.769249, 21.943903], [-0.006148, 0.005166, -0.134405], [0.0, 0.0, 7.987592], [0.00101, -0.098224, 15.983159], [2.8245, 2.8245, 7.987592], [2.824565, 2.727334, 15.983254], [0.001251, 0.105418, 3.956321], [0.0, 0.0, 11.981388], [-1.4e-05, 0.101065, 19.989294], [2.82244, 2.928829, 4.011782], [2.8245, 2.8245, 11.981388], [2.826715, 2.928962, 19.990267], [2.82434, 0.018666, 1.99445], [2.824537, -9e-06, 9.98449], [2.824398, 0.003254, 17.976749], [5.647357, 2.848511, 1.994053], [5.648963, 2.824491, 9.98449], [5.64915, 2.826464, 17.977739], [2.824991, 0.019066, 6.001777], [2.824463, 9e-06, 13.978286], [-0.000663, 2.841272, 6.001537], [3.7e-05, 2.824509, 13.978286], [0.004932, 2.847623, 21.93912], [1.10738, 1.713943, 24.143389], [1.075667, 1.735525, 32.379771], [1.075786, 1.723907, 40.745813], [3.919948, 1.090734, 24.051462], [3.900167, 1.062371, 32.462787], [3.899676, 1.050743, 40.824856], [4.217813, 1.313336, -0.107014], [1.739514, 4.55861, 23.97149], [1.748833, 4.560025, 32.379771], [1.748073, 4.549124, 40.74509], [4.53916, 3.931118, 24.17283], [4.573333, 3.886871, 32.462787], [4.574153, 3.875472, 40.824115], [4.338321, 4.220316, -0.106723], [0.056802, -0.029641, 26.154988], [0.067041, -0.015962, 34.512359], [0.058569, -0.025942, 42.880048], [2.773369, 2.833707, 26.154774], [2.757459, 2.808538, 34.512359], [2.764789, 2.801114, 42.868946], [1.748145, 1.068643, 28.266787], [1.748833, 1.057051, 36.644948], [1.754853, 1.037505, 45.000673], [4.572781, 1.739186, 28.206872], [4.573333, 1.730205, 36.561931], [4.578259, 1.721805, 44.936034], [1.075946, 3.891261, 28.296683], [1.075667, 3.881551, 36.644948], [1.066544, 3.863591, 45.002068], [3.897772, 4.567996, 28.206334], [3.900167, 4.554705, 36.561931], [3.89658, 4.549316, 44.937447], [5.620056, -0.011521, 21.945984], [5.585954, -0.00687, 30.333056], [5.581959, -0.021282, 38.69452], [5.610978, -0.026494, 47.071341], [2.891608, 2.807303, 30.333032], [2.891541, 2.803218, 38.69452], [2.868436, 2.798542, 47.021256], [0.003286, -0.001608, 24.071211], [0.0, -0.013302, 32.421279], [-0.000527, -0.024644, 40.784678], [2.823804, 2.825533, 24.071473], [2.8245, 2.811198, 32.421279], [2.824725, 2.800046, 40.780705], [2.822706, 2.829205, -0.075558], [-0.000109, -0.009241, 28.242906], [0.0, -0.018622, 36.60344], [0.000717, -0.030985, 44.967253], [2.825346, 2.81812, 28.242982], [2.8245, 2.805878, 36.60344], [2.823166, 2.793785, 44.952119], [2.815618, -0.003522, 26.125661], [2.809438, -0.015962, 34.512359], [2.812111, -0.029623, 42.87659], [0.011664, 2.826407, 26.177937], [0.015062, 2.808538, 34.512359], [0.012313, 2.795137, 42.876508], [2.830667, 0.0481, 21.883503], [2.836664, -0.00739, 30.32753], [2.839562, -0.021282, 38.69452], [2.827429, -0.037754, 47.089345], [5.632693, 2.812913, 30.335488], [5.633938, 2.803218, 38.69452], [5.639897, 2.786745, 47.089352]]}}, "run_times": ["r²SCAN relaxation of a strained layer in the DFT code, 4 runs (20 atoms): 22 to 41 s each on 16 vCPUs (AMD EPYC).", "r²SCAN bands and permittivity of a strained layer in the DFT code, 2 runs (20 atoms): 106 to 152 s each on 16 vCPUs (Intel Xeon).", "r²SCAN, HSE06, dielectric-dependent hybrid and spin–orbit levels of a strained layer in the DFT code, 2 runs (20 atoms): 122 to 245 s each on 16 vCPUs (AMD EPYC, Intel Xeon).", "r²SCAN relaxation of the superlattice (120 atoms): 311 s on 16 vCPUs (AMD EPYC)."]}